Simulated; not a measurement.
{"formula": "YHI2", "space_group": "R3m", "property": "effective masses", "method": {"name": "r²SCAN+rVV10 without spin–orbit coupling or phonons, as the bare bands' conductivity masses, averaged over each edge's carriers at 300 K", "program": "The DFT code and BoltzTraP2 26.3.1", "known_error": "In our tests against HSE06 with spin–orbit coupling, r²SCAN's mean masses were 8% off for the electrons of 12 semiconductors and 13% off for the holes of nine, which were mostly too light."}, "notes": ["A carrier's mass is the harmonic mean over directions.", "The distance to the next band is the least at one k-point, among the states within 0.1 eV of the edge.", "Spin–orbit coupling on its heavy atoms can change the masses markedly.", "Coordinates of k are in the reciprocal axes of the conventional cell.", "The remaining notes are on the crystal's structure and ground state.", "The gap of a halide in r²SCAN+rVV10 is typically 25 to 35% too narrow, by our tests.", "With spin–orbit coupling a gap in r²SCAN+rVV10 is usually too narrow, so it needn't be nearer the real one than the gap without."], "values": {"electron_mass_mₑ": 0.85, "electron_masses_by_direction_mₑ": {"in the ab plane": 1.3, "along c": 0.5}, "electron_density_of_states_mass_mₑ": 4.0, "effective_density_of_conduction_states_at_300_K_per_cm3": 2e+20, "conduction_bottom_at": "near k = (0.13, 0.13, 0)", "distance_to_the_next_conduction_band_eV": 0.5, "hole_mass_mₑ": 1.1, "hole_masses_by_direction_mₑ": {"in the ab plane": 1.3, "along c": 0.78}, "hole_density_of_states_mass_mₑ": 1.8, "effective_density_of_valence_states_at_300_K_per_cm3": 6.1e+19, "valence_top_at": "near k = (0.02, 0.02, 1.5)", "distance_to_the_next_valence_band_eV": 0.34}, "structure": {"cell": {"a": 3.984, "c": 23.173}, "sites": [["Y", "3a", 0, 0, 0], ["H", "3a", 0, 0, 0.3333], ["I", "3a", 0, 0, 0.5755], ["I", "3a", 0, 0, 0.7578]], "relaxed_in": "r²SCAN+rVV10", "starting_structure": "a calculated one from the Open Quantum Materials Database"}, "ground_state": {"method": "r²SCAN+rVV10", "program": "dft", "energy_above_hull_meV_per_atom": 0, "magnetic_order": "none"}, "notes_on_the_results": {"notes": ["The conduction band comes within 0.02 eV of its bottom at a point near k = (0.13, 0.13, 0) too.", "The remaining notes are on the crystal's structure and ground state.", "The crystal's relaxation began in space group Cm with 4 atoms in the primitive cell, and ended within 0.03 Å of the higher symmetry of space group R3m."]}, "run_times": {"this_property": ["r²SCAN+rVV10 single point with band energies, 6 runs (4 atoms, 100 k-points): from 6 s (bands at 2 k-points) to 40 s (bands at 320 k-points) on 4 vCPUs, summing to 2.1 min.", "BoltzTraP2, band interpolation and Boltzmann transport (4 atoms, 6 bands, 645 irreducible k-points): 16 s on 4 vCPUs (Intel Xeon).", "Together these used 9.6 vCPU-minutes."]}}